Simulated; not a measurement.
{"formula": "Ba4MgSn3O12", "space_group": "Im-3m", "property": "optical response and colour of a metal", "method": {"name": "r²SCAN", "program": "dft", "known_error": "In our tests on 21 metals, its reflectance near 633 nm missed the measured one by 4 percentage points in the median, but by 19 to 28 in copper, TiN and AuAl₂, and in an earlier test by 38 in VN."}, "notes": ["The spectrum is that of independent particles, without local fields or spin–orbit coupling. The free electrons' damping isn't calculated, but taken as 0.1 eV. The transitions between bands are smeared by 0.1 eV, and their lifetimes, which would smooth peaks and dips, are left out.", "A reflectance is a flat surface's at normal incidence, and the colour is that of its mirror reflection in daylight. They and ε are means over polarisations. The film is free-standing and has that mean ε, and the sunlight is AM1.5G. The sphere is far smaller than the wavelength, and a value for a range is a mean over photon energy. The dip is the lowest clear local minimum from 390 to 750 nm, and its place is only rough.", "These are the figures of the magnetic order that is given, and can change much with that order. The plasma energy and colour can be far off if the moments are false.", "The lowest plasmon is taken as the first energy at which ε₁ rises through zero with an ε₂ under 2, or under 5 if that zero is sharp. The strongest peak of energy loss can lie far higher.", "The remaining notes are on the crystal's structure and ground state.", "r²SCAN can give a metal moments that are too large, or that the real one lacks, and can choose the wrong order."], "caution": "The crystal's structure or ground state is in some doubt; see the notes after the results.", "structure": {"cell": {"a": 8.28}, "sites": [["Ba", "8c", 0.25, 0.25, 0.25], ["Mg", "2a", 0, 0, 0], ["Sn", "6b", 0, 0.5, 0.5], ["O", "12d", 0.25, 0, 0.5], ["O", "12e", 0.2543, 0, 0]], "relaxed_in": "r²SCAN", "starting_structure": "a calculated one from the Alexandria database"}, "values": {"unscreened_plasma_energy_of_free_electrons_eV": 1.43, "lowest_plasmon_eV": 1.28, "interband_onset_eV": null, "width_of_clear_window_above_plasmon_eV": 4.72, "reflectance_percent": {"450 nm": 8, "550 nm": 5, "633 nm": 4, "650 nm": 3}, "permittivity_at_633_nm": {"ε1": 2.1, "ε2": 0.3}, "dip_in_reflectance": {"wavelength_nm": 700, "reflectance_percent": 2}, "interband_ε2": {"0.5 eV": 6.6, "0.75 eV": 3.7, "1 eV": 2.8, "1.25 eV": 0.88, "1.5 eV": 0.95, "2 eV": 0.28, "3 eV": 0.02, "5 eV": 0.76}, "colour_CIELAB": {"L*": 27, "a*": -2, "b*": -10, "C*": 10}, "sunlight_absorbed_by_an_opaque_piece_percent": 83, "daylight_through_a_10_nm_film_percent": 97, "absorption_of_a_small_sphere_in_water_um2_per_um3": {"400 to 700 nm": 0.96, "700 to 1350 nm": 14}, "mean_interband_ε2_from_800_to_2500_nm": 2.6}, "ground_state": {"method": "r²SCAN", "program": "dft", "energy_above_hull_meV_per_atom": 85, "magnetic_order": "ferromagnetic"}, "notes_on_the_results": {"notes": ["With the transitions between bands, the lowest plasmon lies at 1.28 eV, where the mean ε₁ rises through zero and ε₂, with the free electrons' part, is 0.90.", "The mean ε₂ of the transitions between bands is already over 1 at 0.3 eV, the lowest energy that is looked at, so no onset is given. But it falls under 1 higher up. Counting only energies below 5 eV, it stays there longest from 1.23 eV, and that stretch ends at 5.99 eV. It stays under 1 from the plasmon up to 5.99 eV, which is a clear window of 4.72 eV.", "Between 0.5 and 5 eV, a small sphere of it in water absorbs with its most prominent peak at 1.08 eV, where its cross-section for each volume is 29 μm² per μm³ and ε is −1.6 + 2.4i. The sphere's plasmon needs ε₁ near −3.5 and a small ε₂.", "The remaining notes are on the crystal's structure and ground state.", "The ground state's Fermi level lies about 0.3 eV below a gap of about 2.9 eV, with 2 holes between them for every 20 atoms. The crystal's carriers and moments are those of holes in its anions' p bands. A functional without exact exchange spreads such holes too far, and so can a hybrid on the same symmetric structure. A real crystal would probably trap them, on single anions or in bonds between two, and not be a magnetic metal."]}, "run_times": {"this_property": ["r²SCAN single point with independent-particle optics (20 atoms, 8×8×8 k-mesh, 191 bands, k·p interpolation between the k-points, spin-polarised): 65 s on 16 vCPUs (Intel Xeon)."]}}